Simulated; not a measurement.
{"property": "capture of carriers at a defect's level", "host": "4H-SiC", "formula": "SiC", "space_group": "P6_3mc", "defect": "Ge on a site of Si next to vanadium (V, which isn't a vacancy) on a site of Si", "symbol": "Ge_Si–V_Si", "level": "(+1/0)", "lies_on": "the hexagonal site of Si and the quasi-cubic site of Si", "series": ["Capture at the levels of Ge_Si–V_Si in 4H-SiC", "Capture at the (+1/0) level of Ge_Si in 4H-SiC, alone and with a neighbouring defect", "Capture at the (+1/0) level of V_Si in 4H-SiC, alone and with a neighbouring defect"], "method": "Every value is calculated by DFT, and not measured, in our plane-wave PAW DFT code. Each is under its method's name: the screened hybrid HSE06; DD-r²SCAN, which is r²SCAN with a share of 1/ε∞ = 0.151 of unscreened exact exchange; the middle-range hybrid HISS; or plain r²SCAN, whose gap is too narrow. The cell has 160 sites, on r²SCAN's lattice, with a shifted 2×2×2 k-mesh and smooth cutoffs centred on 390 eV (HSE06, DD-r²SCAN, HISS and r²SCAN). Each charge's start came from a search of many sites, shapes and spins in r²SCAN and HSE06, on an earlier build. HSE06 relaxed those starts. To find two states that a downhill path joins, one charge's structure is then given the other charge and relaxed. Each method relaxed both states at those spins, and followed each along the line through the minima, with closed shells kept unpolarised. Lower electronic states were searched for at both minima's structures, and not at the other points. The points take a looser SCF tolerance than the default, which moved a test's energy by under 0.2 meV. Where the carrier leaves its orbital on the defect, the difference of the two curves is extended as a straight line. Levels have Kumagai and Oba's correction (Phys. Rev. B 89, 195205), and count from that method's own band edges. The ions beyond the cell are added, as a second vibration that a point charge displaces, to the relaxation energies, Huang–Rhys factors, light, barriers and cross-sections. Cross-sections follow Alkauskas, Yan and Van de Walle (Phys. Rev. B 90, 075202), on each method's anharmonic curves. All take HSE06's electron–phonon coupling with the bands within 26 meV of the edge, uncorrected for the cell's charge, and a point charge's Sommerfeld factor at HSE06's harmonic mean mass. That analysis is by our own code. There is no spin–orbit coupling, dispersion term, vibrational entropy or narrowing of the gap by vibrations.", "lab_check": {"result": "This kind missed most of the marks that were set before it was compared with measurements. Only its levels passed. The figures are HSE06's, mostly for Si, Ge and GaN, and no gate oxide or silicon nitride was checked.", "levels": "Passed in HSE06 and DD-r²SCAN, and missed in the other two. 55 of 57 were found, and missed by 0.13 eV on average (10% of the gap), and by up to 0.67. DD-r²SCAN's missed by 0.13, HISS's by 0.18 and r²SCAN's by 0.28. Differences within a host missed by 0.14 eV, which is 90% of their mean size, though those over 0.2 eV had the right sign in 93% of pairs. The only three in oxides (Ga₂O₃ and ZnO) were all about 0.4 eV too shallow (34 to 71% of their depth). HSE06's gaps of GaN and AlN are 8% too narrow, and the other hybrids' 5 to 16% too wide. Oxides' gaps may be further off.", "relaxation_energies": "Missed. 20 were too large by 0.17 eV on average (53% of the measured mean), as an offset and not a factor, and the other hybrids' were larger still. In GaN about 0.07 eV of that comes from how the measured ones are defined. Changes within a host were good to 28%, and those over 0.1 eV had the right sign in 96% of pairs. Ten phonon energies were 37% too low, largely as they leave out the ions beyond the cell.", "light": "Missed. All 16 energies were too low, by 0.45 eV on average (17%; DD-r²SCAN's missed by 12% and HISS's by 11%) and by up to 1.3 in ZnO, though changes over 0.2 eV within a host all had the right sign. Ten widths in GaN were within 11% on average, but their order was unreliable.", "cross_sections": "Missed badly. 30 of 44 got a value. The 16 that release under three times their relaxation energy were off by a median factor of 10, and by up to 10⁵. The other 14 were off by a median factor of about 6,000, and by up to 10¹⁰ or more, nearly all too low, as were all 7 at attractive centres.", "barriers": "Missed. The cross-sections' own had a value for only 11, which missed by 0.02 eV on average, or as much as their size. Of the 16 classical barriers on the curves, 8 were under 0.1 eV, and the rest were 0.12 to 2.3 eV. So a high barrier or a small cross-section here doesn't show that the real capture is slow."}, "known_error": "A random sample, of 69 levels of 25 defects, was repeated in HSE06 in a cell about twice as large, at one k-point. In gaps over 2 eV the levels moved by 0.3% of the gap on average, the relaxation energies by 1.5% of their mean and the barriers by 5% of theirs. In narrower gaps those were 1.3%, 7% and 27%, the last mostly in a few cases. Cross-sections typically moved under twofold, but at worst by over 10⁵ (in Ge). By the later, fuller set of those repeats, about one in nine distances between the minima, and one in seven Huang–Rhys factors, moved by 10% or more. Searching 26 crossings in all coordinates changed their barriers by about 20% of their mean, and lowered 5 by over 0.1 eV. In a small cell, VASP's HSE06 repeated 172 sums of the two relaxation energies to 0.3% of their mean in the wider gaps, and to 0.5% in the narrower. In one more it ended in another electronic state, and was 55% higher. A barrier that rests on an extended curve is rough. Searching 61 defects again, with three times the random moves, found a lower state at 7 of their 183 stable charges (4%).", "definitions": "Q is the mass-weighted distance along the straight line from the higher charge's minimum (x = 0) to the lower's (x = 1). A charge's relaxation energy is its energy at the other's structure above its own minimum. Its phonon energy is from the cell's curvature along Q about that minimum, and its Huang–Rhys factor counts the phonons in its relaxation. A barrier on the curves is the least classical energy at which the two states meet, with the carrier at its band's edge. Tunnelling or a crossing off the line can make a real activation energy far lower, and a repulsive centre's field adds to it. Marcus's is (released − λ)²/4λ, for the mean relaxation energy λ, where the two are within twofold. A capture is inverted if it releases more than the final charge's relaxation energy. Light's energies are vertical ones, between the level and that band's edge. They're given where they lie in the gap and both charges keep the carrier on the defect, and don't show that it glows. A width is at half height, for a Gaussian. It takes one vibration along the line for all those in the cell, and so is narrower than they would give wherever soft and stiff ones both take part. A cross-section is for direct capture by many phonons alone, into one final structure, and is the coefficient over √(3kT/m), with the density-of-states mass. It leaves out capture through excited or hydrogen-like states, other vibrations, Auger capture and light, so a real one can be far larger. The carrier is taken to be in its band, though many oxides trap holes by themselves. A host's atom between the sites, with an empty site beside it, has sometimes just swung aside by about 1 Å, with its bonds whole. A small v is a vacancy.", "band_gap_eV": {"HSE06": 3.14, "DD-r²SCAN": 3.5, "HISS": 3.68, "r²SCAN": 2.61}, "level_above_valence_band_eV": {"HSE06": 1.07, "DD-r²SCAN": 1.21, "HISS": 1.01, "r²SCAN": 0.99}, "distance_between_the_minima_u½Å": {"HSE06": 0.63, "DD-r²SCAN": 0.63, "HISS": 0.65, "r²SCAN": 0.6}, "longest_move_of_an_atom_Å": {"HSE06": 0.06, "DD-r²SCAN": 0.06, "HISS": 0.06, "r²SCAN": 0.05}, "part_of_each_relaxation_energy_from_ions_beyond_the_cell_eV": 0.09, "states": [{"charge": 1, "net_spin_μB": 0, "structure_in_HSE06": "One Ge lies on a 4-fold site of Si, with 4 C at 1.94 to 1.98 Å. One V lies on a 4-fold site of Si, with 4 C at 1.91 Å. Those two atoms are 3.14 Å apart.", "relaxation_energy_eV": {"HSE06": 0.35, "DD-r²SCAN": 0.36, "HISS": 0.39, "r²SCAN": 0.32}, "phonon_energy_meV": {"HSE06": 76, "DD-r²SCAN": 76, "HISS": 78, "r²SCAN": 73}, "Huang_Rhys_factor": {"HSE06": 4.2, "DD-r²SCAN": 4.3, "HISS": 4.6, "r²SCAN": 3.8}}, {"charge": 0, "net_spin_μB": 1, "structure_in_HSE06": "One Ge lies on a 4-fold site of Si, with 4 C at 1.95 to 1.97 Å. One V lies on a 4-fold site of Si, with 4 C at 1.95 to 1.97 Å. Those two atoms are 3.14 Å apart.", "relaxation_energy_eV": {"HSE06": 0.36, "DD-r²SCAN": 0.36, "HISS": 0.4, "r²SCAN": 0.32}, "phonon_energy_meV": {"HSE06": 75, "DD-r²SCAN": 75, "HISS": 78, "r²SCAN": 72}, "Huang_Rhys_factor": {"HSE06": 4.4, "DD-r²SCAN": 4.4, "HISS": 4.8, "r²SCAN": 3.9}}], "electron_capture": {"reaction": "Ge_Si–V_Si(+1) + e⁻ → Ge_Si–V_Si(0)", "centre": "attractive", "energy_released_eV": {"HSE06": 2.07, "DD-r²SCAN": 2.3, "HISS": 2.67, "r²SCAN": 1.62}, "barrier_rests_on_an_extended_curve_in": "HSE06, DD-r²SCAN, HISS and r²SCAN", "barrier_on_the_curves_eV": {"DD-r²SCAN": "over 2.5", "HISS": "over 2.5"}, "Marcus's_barrier_eV": {"HSE06": 2.05, "DD-r²SCAN": "over 2.5", "HISS": "over 2.5", "r²SCAN": 1.33}, "emitted_light_eV": {"HSE06": 1.71, "DD-r²SCAN": 1.93, "HISS": 2.27, "r²SCAN": 1.3}, "its_width_at_0_K_eV": {"HSE06": 0.42, "DD-r²SCAN": 0.42, "HISS": 0.45, "r²SCAN": 0.39}, "absorbed_light_that_frees_the_carrier_eV": {"HSE06": 2.43, "DD-r²SCAN": 2.65, "HISS": 3.06, "r²SCAN": 1.93}, "doubts_on_the_cross_section": "In HSE06 the capture releases over three times its relaxation energy, where one vibration gives far too little, and other routes usually take over. With the coupling at Ge_Si–V_Si(+1) instead, HSE06 gives 1e-24 cm². An attractive centre often captures much faster through its hydrogen-like states.", "direct_multiphonon_cross_section_at_300_K_cm²": {"HSE06": 2.7e-23, "DD-r²SCAN": "under 1e-24", "HISS": "under 1e-24", "r²SCAN": 9.5e-21}, "in_HSE06": {"coupling_eV_per_u½Å": 0.03, "coupling_taken_at": "Ge_Si–V_Si(0)", "Sommerfeld_factor_at_300_K": 9.5, "coefficient_at_300_K_cm³_per_s": 5.3e-16, "cross_section_cm²": {"150 K": 3.1e-23, "450 K": 5.4e-23}, "its_activation_energy_near_300_K_eV": 0.02}}, "hole_capture": {"reaction": "Ge_Si–V_Si(0) + h⁺ → Ge_Si–V_Si(+1)", "centre": "neutral", "energy_released_eV": {"HSE06": 1.07, "DD-r²SCAN": 1.21, "HISS": 1.01, "r²SCAN": 0.99}, "Marcus's_barrier_eV": {"HSE06": 0.35, "DD-r²SCAN": 0.5, "HISS": 0.24, "r²SCAN": 0.36}, "emitted_light_eV": {"HSE06": 0.71, "DD-r²SCAN": 0.85, "HISS": 0.62, "r²SCAN": 0.67}, "its_width_at_0_K_eV": {"HSE06": 0.41, "DD-r²SCAN": 0.41, "HISS": 0.43, "r²SCAN": 0.38}, "absorbed_light_that_frees_the_carrier_eV": {"HSE06": 1.43, "DD-r²SCAN": 1.57, "HISS": 1.41, "r²SCAN": 1.31}, "doubts_on_the_cross_section": "In HSE06 the capture releases over three times its relaxation energy, where one vibration gives far too little, and other routes usually take over. With the coupling at Ge_Si–V_Si(0) instead, HSE06 gives 7.9e-20 cm².", "direct_multiphonon_cross_section_at_300_K_cm²": {"HSE06": 9.7e-19, "DD-r²SCAN": 1.9e-19, "HISS": 3.5e-18, "r²SCAN": 1e-18}, "its_range_among_the_hybrids_in_decades": 1.3, "in_HSE06": {"coupling_eV_per_u½Å": 0.0075, "coupling_taken_at": "Ge_Si–V_Si(+1)", "Sommerfeld_factor_at_300_K": 1.0, "coefficient_at_300_K_cm³_per_s": 8.8e-12, "cross_section_cm²": {"150 K": 1.1e-18, "450 K": 1.2e-18}, "its_activation_energy_near_300_K_eV": 0.0}}, "agreement_between_methods": {"the_level_lies": {"in the gap's lower half": "HSE06, DD-r²SCAN, HISS and r²SCAN"}, "the_lower_barrier_on_the_curves_is": {"the hole's": "HSE06, DD-r²SCAN, HISS and r²SCAN"}, "the_electron's_capture_is": {"inverted": "HSE06, DD-r²SCAN, HISS and r²SCAN"}, "the_hole's_capture_is": {"inverted": "HSE06, DD-r²SCAN, HISS and r²SCAN"}, "range_of_λ_among_the_hybrids_as_percent_of_its_mean": 10}, "atoms_in_HSE06": {"orbital_that_takes_the_carrier": "By Löwdin's projections at x = 0.5 and one k-point, which can make like atoms differ, it has 81% on V1 (mostly d), and 1% on the half of the atoms that is furthest from the defect.", "bonds_and_near_distances_that_change_most_Å_from_+1_to_0": ["C2–V1 1.910 → 1.975", "C4–V1 1.913 → 1.966", "C3–V1 1.913 → 1.965", "C1–V1 1.908 → 1.951", "Si1–C3 1.910 → 1.873", "Si2–C4 1.910 → 1.873"], "columns": "atom | place at x = 0, in Å from the defect's middle | move to x = 1, in Å | moments at x = 0 and 1, in μB | Bader charges likewise", "nearest_atoms": ["Ge1 | -0.78 0.45 1.28 | 0.02 -0.01 -0.01 | 0.00 0.00 | 1.58 1.58", "V1 | 0.78 -0.45 -1.28 | 0.01 0.00 -0.02 | 0.00 0.95 | 1.75 1.68", "C1 | 2.36 -1.36 -1.87 | 0.05 -0.03 0.00 | 0.00 -0.01 | -2.43 -2.57", "C2 | 0.84 -0.48 0.62 | 0.02 -0.01 0.05 | 0.00 0.00 | -2.15 -2.27", "C3 | 0.78 1.37 -1.87 | -0.01 0.05 -0.03 | 0.00 0.00 | -2.44 -2.58", "C4 | -0.80 -1.36 -1.87 | -0.05 -0.01 -0.03 | 0.00 0.00 | -2.44 -2.58", "C5 | -0.76 2.28 0.63 | 0.00 0.00 0.00 | 0.00 0.00 | -2.55 -2.56", "C6 | -2.36 -0.48 0.63 | 0.00 0.00 0.00 | 0.00 0.00 | -2.55 -2.56", "C7 | -0.76 0.44 3.24 | 0.00 0.00 0.00 | 0.00 0.00 | -2.53 -2.54", "Si1 | 0.78 1.34 -3.78 | 0.00 0.01 0.01 | 0.00 0.01 | 2.85 2.86", "Si2 | -0.77 -1.34 -3.78 | -0.01 0.00 0.01 | 0.00 0.01 | 2.85 2.86"]}, "curves_in_HSE06": {"columns": "x | Q in u½Å | the cell's energy in eV above its own minimum, of Ge_Si–V_Si(+1) | of Ge_Si–V_Si(0). Brackets mark a point that the curve leaves out, as one charge's electrons are changing their state there or before it, and a dash one that wasn't obtained.", "points": ["-2.95 | -1.86 | 2.611 | –", "-2.20 | -1.38 | 1.409 | –", "-1.46 | -0.92 | 0.608 | (1.639)", "-0.72 | -0.45 | 0.145 | 0.814", "0.00 | 0.00 | 0.000 | 0.273", "0.25 | 0.16 | 0.017 | 0.153", "0.50 | 0.32 | 0.067 | 0.068", "0.75 | 0.47 | 0.151 | 0.017", "1.00 | 0.63 | 0.266 | 0.000", "1.72 | 1.09 | 0.772 | 0.138", "2.51 | 1.58 | 1.604 | 0.595", "3.32 | 2.10 | 2.757 | 1.395", "4.19 | 2.64 | 4.289 | 2.594"]}, "host_crystal": {"primitive_cell_Å": ["3.0779 0.0000 0.0000", "-1.5390 2.6655 0.0000", "0.0000 0.0000 10.0772"], "supercell_matrix": [[0, 4, 0], [2, -1, -1], [-5, -2, 0]], "nearest_image_Å": 12.3, "means_over_directions_in_r²SCAN": {"optical_permittivity": 6.64, "static_permittivity": 10.0, "mean_longitudinal_optical_phonon_meV": 121}, "masses_of_one_band_and_valley_in_HSE06": {"electron": {"density_of_states": 0.35, "harmonic_mean": 0.34}, "hole": {"density_of_states": 1.6, "harmonic_mean": 0.68}}}, "run_times": ["HSE06 relaxation and search for lower electronic states in our DFT code, 3 runs (160 atoms): 23 to 33 s each on one H100.", "HSE06 in our DFT code: both charges' relaxations, the points of both curves, and the searches for lower electronic states (160 atoms): 244 s on one H100.", "HSE06 relaxation of the perfect supercell, and band edges in the primitive cell, in our DFT code (160 atoms): 12 s on one H200.", "HSE06 electron–phonon couplings with the band edges in our DFT code (160 atoms): 190 s on one H100.", "DD-r²SCAN in our DFT code: both charges' relaxations, the points of both curves, and the searches for lower electronic states (160 atoms): 224 s on one H100.", "DD-r²SCAN relaxation of the perfect supercell, and band edges in the primitive cell, in our DFT code (160 atoms): 15 s on one H100.", "HISS in our DFT code: both charges' relaxations, the points of both curves, and the searches for lower electronic states (160 atoms): 254 s on one H100.", "HISS relaxation of the perfect supercell, and band edges in the primitive cell, in our DFT code (160 atoms): 33 s on one H200.", "r²SCAN in our DFT code: both charges' relaxations, the points of both curves, and the searches for lower electronic states (160 atoms): 944 s on 32 vCPUs (AMD EPYC 9755).", "r²SCAN relaxation of the perfect supercell, and band edges in the primitive cell, in our DFT code (160 atoms): 17 s on 32 vCPUs (AMD EPYC)."]}